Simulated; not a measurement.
{"formula": "NiTa2O6", "space_group": "P4_2/mnm", "property": "the electronic and static permittivities, Born charges and optical vibrations at Γ", "method": {"name": "the dielectric response, starting from the crystal as relaxed in r²SCAN", "program": "our DFT code", "run_in": "PBEsol+U", "as_run": ["Perturbation theory here doesn't take r²SCAN with spin, so the crystal was relaxed again in PBEsol+U, with a U of 6.2 eV on Ni. Its cell is then 0.2% larger, and its gap on the k-mesh is 2.94 eV."], "in_general": "Perturbation theory gives the electronic permittivity and Born charges, without dispersion corrections. Where it can't take the ground state's functional, the crystal is relaxed in another. Harmonic vibrations give the ions' part. Against measurements, r²SCAN's electronic permittivity was typically 5% off (HSE06's 2%), at worst 31% high or 66% low, and the top frequency 3%. Across 120 crystals, r²SCAN's static permittivity was typically 4% off below 20, and 21% above. Our DFT code gives the electrons' response and force constants. A repeat uses VASP. Our own scripts take slopes where VASP gives only forces or Berry phases, impose symmetry and sum rules, find the modes, and apply Gonze and Lee's formulas.", "caveats": ["In our tests on other crystals, without a U, PBEsol's electronic permittivity was typically 10% above measurement, and more at narrow gaps."]}, "notes": ["Our DFT code calculated the response to a field and the vibrations at Γ by perturbation theory in PBEsol+U, for the relaxed crystal, in its magnetic order and averaged over that order's domains."], "structure": {"cell": {"a": 4.728, "c": 9.085}, "sites": [["Ni", "2a", 0, 0, 0], ["Ta", "4e", 0, 0, 0.3312], ["O", "4f", 0.3092, 0.3092, 0], ["O", "8j", 0.2973, 0.2973, 0.3263]], "relaxed_in": "r²SCAN", "starting_structure": "a measured one from the Crystallography Open Database"}, "values": {"electronic_permittivity": 5.66, "static_permittivity": 30.6, "refractive_index": 2.378, "birefringence": 0.113, "lowest_optical_vibration_at_Γ_in_cm⁻¹": 32, "highest_vibration_at_Γ_without_the_longitudinal_shift_in_cm⁻¹": 871, "highest_vibration_at_Γ_with_the_longitudinal_shift_in_cm⁻¹": 871}, "notes_on_the_results": {"notes": ["Perturbation theory here doesn't take r²SCAN with spin, so the crystal was relaxed again in PBEsol+U, with a U of 6.2 eV on Ni. Its cell is then 0.2% larger, and its gap on the k-mesh is 2.94 eV. In our tests on other crystals, without a U, PBEsol's electronic permittivity was typically 10% above measurement, and more at narrow gaps.", "Electronic permittivity ε∞, with the ions held: 5.48 in the plane of a and b and 6.02 along c, with a mean of 5.66. Well below the gap and above the vibrations, the mean gives a refractive index of 2.378, and the birefringence is 0.113, with the higher index for a field along c.", "Born charges in e, as means over directions: Ni +2.33 (principal values +1.87, +2.54 and +2.59), Ta +7.35 (principal values +6.13, +7.89 and +8.04), O1 −2.69 (principal values −4.06, −2.81 and −1.19), O2 −2.92 (principal values −5.32, −2.20 and −1.24).", "Static permittivity, with the ions free and the cell held: 28.3 in the plane of a and b and 35.2 along c, with a mean of 30.6. Of the 25.0 that the ions add to the mean, 8.42 comes from the vibration at 278 cm⁻¹ (kinetic energy 73% O and 20% Ni), 6.60 from that at 235 cm⁻¹ (39% Ni, 35% O and 26% Ta) and 2.78 from that at 192 cm⁻¹ (61% Ni, 25% Ta and 14% O). The polar vibrations' mean frequency, weighted by what each adds and taken over inverse squares, is 256 cm⁻¹.", "Optical vibrations at Γ, without the longitudinal shift, run from 32 to 871 cm⁻¹, and number 51. The lowest one's kinetic energy is 99% Ta, and the highest one's 99% O. With the field that a long polar wave brings, the polar vibrations reach 860 cm⁻¹ at most, so the highest frequency is still the 871 of one that isn't polar."]}, "run_times": {"this_calculation": ["Our DFT code, PBEsol+U single point (36 atoms, 24 k-points, spin-polarised): 53 s on 4 vCPUs (AMD EPYC).", "Our DFT code, PBEsol+U single point (36 atoms, 90 k-points, spin-polarised): 29 s on 16 vCPUs (AMD EPYC).", "Our DFT code, PBEsol+U relaxation (36 atoms, 24 k-points, spin-polarised, 6 steps): 37 s on 16 vCPUs (AMD EPYC).", "Our DFT code, PBEsol+U single point with band energies, 2 runs (36 atoms, 90 k-points, spin-polarised): 36 s (bands at 15 k-points) and 93 s (bands at 55 k-points) on 16 vCPUs (AMD EPYC).", "Our DFT code, PBEsol+U DFPT Γ-point phonons, permittivity and Born charges with their ground state (36 atoms, 24 k-points, 96-point k-mesh for the field's response in a reduced basis, spin-polarised): 87 min on 16 vCPUs (Intel Xeon).", "Together these used 24 vCPU-hours."]}}